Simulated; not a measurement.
{"formula": "Ca3Au3Al", "space_group": "C2/m", "property": "electric field gradients and quadrupole couplings", "method": {"name": "r²SCAN", "program": "dft", "known_error": "These runs use's own PAW data, which differ from the ground state's."}, "notes": ["The gradients are for atoms at rest. Vzz is the tensor's principal value of largest size. A coupling is the size of eQVzz/h, for the isotope's tabulated quadrupole moment Q (Stone, IAEA, INDC(NDS)-0833, 2021). A site's number counts its element's sites in the structure's order.", "Spin–orbit coupling is left out, which can move the gradients at and beside Au. In our tests it moved some heavy elements' by next to nothing, and Bi's in Bi₂Se₃ by over half."], "caution": "Some of these results are doubtful; see the notes after them.", "structure": {"cell": {"a": 11.24, "b": 4.305, "c": 14.884, "beta": 110.74}, "sites": [["Ca", "4i", 0.0182, 0, 0.3823], ["Ca", "4i", 0.1049, 0, 0.9213], ["Ca", "4i", 0.2435, 0, 0.2304], ["Au", "4i", 0.3628, 0, 0.4534], ["Au", "4i", 0.3831, 0, 0.9219], ["Au", "4i", 0.4609, 0, 0.7575], ["Al", "4i", 0.2633, 0, 0.5917]], "relaxed_in": "r²SCAN", "starting_structure": "a calculated one from the Alexandria database"}, "values": {"sites": {"Ca1": {"Vzz_1e21_V_per_m2": 2.06, "asymmetry": 0.39, "isotope": "43Ca", "quadrupole_coupling_size_MHz": 2.03, "highest_NQR_line_MHz": 0.428}, "Ca2": {"Vzz_1e21_V_per_m2": 0.62, "asymmetry": 0.97, "isotope": "43Ca", "quadrupole_coupling_size_MHz": 0.609, "highest_NQR_line_MHz": 0.117}, "Ca3": {"Vzz_1e21_V_per_m2": -1.13, "asymmetry": 0.06, "isotope": "43Ca", "quadrupole_coupling_size_MHz": 1.11, "highest_NQR_line_MHz": 0.238}, "Au1": {"Vzz_1e21_V_per_m2": 11.6, "asymmetry": 0.55, "Vzz_axis": "towards a neighbouring Al", "isotope": "197Au", "quadrupole_coupling_size_MHz": 154, "highest_NQR_line_MHz": 80.6}, "Au2": {"Vzz_1e21_V_per_m2": 14.6, "asymmetry": 0.34, "Vzz_axis": "along b", "isotope": "197Au", "quadrupole_coupling_size_MHz": 192, "highest_NQR_line_MHz": 98.1}, "Au3": {"Vzz_1e21_V_per_m2": -19.2, "asymmetry": 0.7, "Vzz_axis": "towards a neighbouring Al", "isotope": "197Au", "quadrupole_coupling_size_MHz": 254, "highest_NQR_line_MHz": 137}, "Al": {"Vzz_1e21_V_per_m2": 1.8, "asymmetry": 0.33, "isotope": "27Al", "quadrupole_coupling_size_MHz": 6.39, "highest_NQR_line_MHz": 1.88}}}, "ground_state": {"method": "r²SCAN", "program": "dft", "energy_above_hull_meV_per_atom": 37, "magnetic_order": "none"}, "notes_on_the_results": {"notes": ["By Löwdin's projections in the DFT code, Au1's d orbitals hold 9.61 electrons, and dxy + dx²−y² − (dxz + dyz)/2 − dz² is −0.01, with z along the axis of Vzz; Au2's d orbitals hold 9.72 electrons, and dxy + dx²−y² − (dxz + dyz)/2 − dz² is 0.00, with z along the axis of Vzz; Au3's d orbitals hold 9.69 electrons, and dxy + dx²−y² − (dxz + dyz)/2 − dz² is +0.03, with z along the axis of Vzz. These counts move charge from anions to cations, so they compare only between sites with like neighbours, and to about 0.03 electron. A positive imbalance makes Vzz more positive, but uneven p orbitals, which aren't counted, often outweigh it.", "The gradient at Au1, Au2 and Au3 is less sure than the known error says. Those of linear gold(I) were 11 to 38% too small, and those of square-planar gold(III) up to 1.9 mm/s off, most of all where the measured one is near zero.", "At Ca1, Ca2, Ca3 and Al, a coarser mesh of k-points may change the gradient by up to a quarter, or by 0.04 × 10²¹ V/m² where it is small.", "Where the asymmetry is near 1, Vzz's sign and axis say little.", "The remaining notes are on the crystal's structure and ground state.", "Another structure of this formula, one built by analogy with a form of Ca₃Au₃In, in space group Pnma, lies 7 meV per atom below the crystal."]}, "run_times": {"this_property": ["r²SCAN single point with electric field gradients (14 atoms, 720 k-points): 43 s on 16 vCPUs (Intel Xeon).", "r²SCAN single point with electric field gradients on a coarser k-mesh as a check (14 atoms, 288 k-points): 2.0 min on 4 vCPUs (Intel Xeon).", "r²SCAN single point (14 atoms, 288 k-points): 13 s on 16 vCPUs (AMD EPYC).", "Together these used 23 vCPU-minutes."]}}